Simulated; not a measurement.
{"formula": "MgZn4", "space_group": "Cmcm", "property": "orbital make-up of the electronic states", "method": {"name": "r²SCAN, with Löwdin's projections of the states", "program": "our DFT code", "known_error": "In our tests on 61 crystals, our DFT code and VASP agreed within 0.05 eV on a centre and 1 point on a share nine times in ten, but another choice of orbitals often changes a share by 10 to 60% of itself, and typically moves a centre by 0.1 eV, or by 0.3 for an early metal's d and 0.7 for a metal's p."}, "notes": ["Our DFT code projects the states on free atoms' orbitals, made orthogonal by Löwdin's method, and our own script averages over energy, so counts and shares are approximate.", "A shell's centre is the mean energy of the middle 80% of its filled states, over all its element's atoms, and its marks are the means around their 10% and 90% points. Its count includes its share of the bonds, so a formally empty shell has one too.", "In our tests against measurement (in arXiv:1505.05245 and arXiv:2007.11150), r²SCAN put the d states of Zn and Cd 1.6 to 3.2 eV too high.", "Energies are from the Fermi level, and states are counted down to −17 eV. A shell may have gaps between its marks, so its centre is a mean and needn't be a level. Weight in a distant band can pull a mark far out, and the centre too.", "Densities of states are of both spins, and are converged to about 5%, except beside narrow peaks and in dips. Those at the Fermi level are averaged over about 0.1 eV, so beside a steep edge they take in its tail."], "caution": "Some of these results are doubtful; see the notes after them.", "values": {"filled_shells": {"Zn 3d": {"electrons_per_atom": 10.0, "centre_eV": -7.92, "lower_mark_eV": -8.5, "upper_mark_eV": -7.4}}, "states_at_the_fermi_level_per_eV_per_atom": 0.24, "mean_states_per_eV_per_atom_in_ranges_from_the_fermi_level": {"−1.5 to 0 eV": 0.25, "−0.3 to 0 eV": 0.23, "0 to 0.3 eV": 0.23, "0 to 1.5 eV": 0.29}, "shares_at_the_fermi_level_percent": {"Zn 3d": 2, "the rest": 98}, "states_at_the_fermi_level_per_eV_per_atom_of_its_element": {"Zn 3d": 0.006}}, "structure": {"cell": {"a": 4.244, "b": 12.749, "c": 5.769}, "sites": [["Mg", "4c", 0, 0.4018, 0.25], ["Zn", "4a", 0, 0, 0], ["Zn", "4c", 0, 0.6232, 0.25], ["Zn", "8f", 0, 0.1971, 0.0069]], "relaxed_in": "r²SCAN", "starting_structure": "a calculated one from the Alexandria database"}, "ground_state": {"method": "r²SCAN", "program": "our DFT code", "energy_above_hull_meV_per_atom": 80, "magnetic_order": "none"}, "notes_on_the_results": {"notes": ["Within 1.5 eV of the Fermi level the density of states, per eV and atom and averaged over about 0.1 eV, is highest (0.34) at +1.45 eV. Within 1.5 eV of the Fermi level it is lowest (0.22) at −0.20 eV.", "The rest of the states lies in shells that aren't named, such as most elements' outer s, or in no orbital, as between the atoms. At the Fermi level it is so large that the named shells are a poor description. Most metals' empty p shells aren't projected on, so their neighbours' counts and shares take in part of that weight."]}, "run_times": {"this_property": ["Our DFT code, r²SCAN single point with density of states (10 atoms, 486 k-points, 3,072-point k-mesh for the density of states): 31 s on 16 vCPUs (AMD EPYC)."]}}